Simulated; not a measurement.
{"property": "cleavage", "host": "TiB2", "host_structure": "AlB2-type", "plane": "(1 0 -1 1)", "series": ["The cleavage of AlB2-type TiB2", "The cleavage of AlB2-type crystals on (1 0 -1 1)"], "definition": "The work of separation is the energy to part the crystal at a cut, per unit area, and so is the sum of the two new faces' energies. The rigid one moves the two sides apart with no atom relaxed, and the traction is its slope with the opening. The cut is the one with the lowest relaxed work that was found in the plane's own cell, and the lowest work also counts any wider cell that was searched. Griffith's toughness is the stress intensity at which a sharp mode-I crack on this plane releases the lowest work, by anisotropic elasticity in plane strain. It is given as a range over the directions of the crack's front. It leaves out lattice trapping and plastic flow, so a ductile metal's real toughness is far higher. The z axis is the plane's normal, so a slab's upper face is (1 0 -1 1).", "method": "r²SCAN in VASP 6.6.1 (a patched build), on 24 atoms that are 16.3 Å thick, in a cell of 3.02 × 4.42 Å at 70°, with about 12.5 Å of vacuum once they're apart. The learned potential PET-MAD ranked 4 cuts of the plane's own cell, and searched the lowest for other forms, in 38 relaxations from shakes and bursts of heat. It searched 2 doubled cells likewise, for reconstructions and stepped cuts, in 230 more. r²SCAN then relaxed the starts that are listed, and every value and structure here is DFT's. No atom was added or removed, and a reconstruction of a longer period would be missed. Proposed forms in which a layer peels off were left out, since in a metastable crystal they begin another phase. So were clean faces on which the search's heat or hard shakes had put an atom on another element's site, or sunk one metal below another, which takes diffusion. The slab's middle, with 6 of its atoms, was held as in the crystal. The rest was relaxed on 60 k-points, and the energy is on 180 k-points, with Methfessel–Paxton smearing of 0.2 eV and, where its faces differ, a dipole correction. A relaxation had that only if the slab has a gap and its two vacuum levels differ by over 1 eV. The closed cell has the same points in the plane, and its cut was opened by lengthening its third vector, with fewer points along that as it opens, which can move the curve's tail by up to 3% of the work. All values are from plane waves to 600 eV and the PAW datasets Ti_sv_GW and B_GW. Stresses were corrected for the basis's Pulay stress. Moments, parallel on each face, were tried on any d elements among the atoms that lose bonds. A magnetic state is given if it's over 4 meV lower, so where moments are just setting in, a traction can be too high by a few per cent of the peak. PBEsol, RPBE and r²SCAN+rVV10 repeated the key energies, and the traction at r²SCAN's peak, as single points on its structures, strained to their own lattices, but for r²SCAN+rVV10, which is on r²SCAN's. The other functionals had the starting moments of r²SCAN's magnetic states, and tried no others. Bader's charges are from critic2. Neighbours are listed out to 2.13 Å, or to 1.22 times the nearest one's distance if that is more, and gaps are those on the k-mesh. There is no spin–orbit coupling, zero-point motion or temperature.", "known_errors": "The main method missed its check against published measurements, most of them taken from abstracts or at second hand: Griffith's toughness was off by 64% (1.3 MPa√m) at the median of 12 measured planes of metallic crystals, and too low in 9, as plastic flow adds to the real one, and the order was right in 60% of the pairs whose measurements differ by over 30%. The plane of lowest toughness was one that is seen to cleave most readily in 36 of 47 crystals. In a sample of planes, a finer k-mesh or a thicker slab moved the work by under 1%, but by 3% where a face reconstructs deeply. Single points in a second code, our DFT code, on the same structures gave most works within 2%, and all within about 4%. With dispersion a slab still attracts its images: twice the vacuum raised such functionals' works by up to 0.013 J/m², which is 3% of a layered crystal's. A harder search of the wider cells was then added wherever a wider form competes, except in metallic elements, but such a plane may have a still lower one. The traction is that of the cut of the lowest rigid work, and on the learned potential another cut's peak is over 10% lower in 4% of planes.", "rigid_work_of_separation_J_per_m2": {"r2SCAN": 7.01, "PBEsol": 7.48, "RPBE": 6.27, "r2SCAN+rVV10": 7.59}, "relaxed_work_of_separation_J_per_m2": {"r2SCAN": 6.48, "PBEsol": 7.0, "RPBE": 5.79, "r2SCAN+rVV10": 7.07}, "agreement_on_the_lowest_work": "The methods span 1.28 J/m², or 19% of their mean size.", "peak_traction_GPa": {"r2SCAN": 56.3, "PBEsol": 59.0, "RPBE": 52.3, "r2SCAN+rVV10": 57.6}, "agreement_on_the_traction": "The methods span 6.7 GPa, or 12% of their mean size.", "opening_at_the_peak_r2SCAN_ang": 0.52, "Griffith_toughness_r2SCAN_MPa_sqrt_m": [1.93, 2.02], "stiffness_along_the_normal_r2SCAN_GPa": 623, "cut": {"bonds_broken_in_the_cell": "1 B–B of 1.75 Å, 6 Ti–B of 2.38 Å", "outermost_atoms": "1 B on both faces", "gap_between_its_atomic_planes_ang": 1.36, "bonds_broken_per_nm2": 55.7, "rigid_work_per_broken_bond_r2SCAN_eV": 0.79}, "perfect_crystal_r2SCAN": {"space_group": "P6/mmm (191)", "conventional_cell_to_which_the_indices_refer": {"a_ang": 3.025, "c_ang": 3.223, "gamma": 120.0}, "atoms": [{"element": "B", "neighbours_ang": "3 B at 1.746", "bader_charge_e": -0.76}, {"element": "Ti", "neighbours_ang": "12 B at 2.376", "bader_charge_e": 1.52}]}, "rigid_opening_r2SCAN": {"columns": ["opening_ang", "energy_J_per_m2", "traction_GPa"], "rows": ["0 | 0.0 | 0.01", "0.15 | 0.27 | 32.7", "0.3 | 0.902 | 49.4", "0.45 | 1.7 | 55.7", "0.52 | 2.094 | 56.3", "0.6 | 2.543 | 55.6", "0.8 | 3.607 | 50.0", "1.05 | 4.729 | 39.5", "1.4 | 5.838 | 23.6", "1.9 | 6.568 | 7.76", "2.6 | 6.862 | 2.12", "3.6 | 6.98 | 0.47", "apart | 7.012 | –"]}, "starts_on_the_coarser_mesh_r2SCAN": [{"start": "the rigid cut", "work_J_per_m2": 6.48, "ended": "as the one given"}, {"start": "a shake of the best", "work_J_per_m2": 6.48}], "relaxed_slab_r2SCAN": {"work_function_eV": 4.53, "outermost_atoms_of_either_face": [{"element": "B", "depth_ang": 0.0, "moved_outwards_ang": -0.08, "moved_sideways_ang": 0.09, "neighbours_ang": "2 B at 1.704", "bader_charge_e": -0.83}, {"element": "Ti", "depth_ang": 0.29, "moved_outwards_ang": -0.03, "moved_sideways_ang": 0.03, "neighbours_ang": "2 B at 2.276, 1 B at 2.311, 1 B at 2.324, 2 B at 2.336, 2 B at 2.396, 1 B at 2.494", "bader_charge_e": 1.54}, {"element": "B", "depth_ang": 0.47, "moved_outwards_ang": 0.12, "moved_sideways_ang": 0.02, "neighbours_ang": "2 B at 1.704, 1 B at 1.826", "bader_charge_e": -0.6}, {"element": "B", "depth_ang": 1.91, "moved_outwards_ang": 0.04, "moved_sideways_ang": 0.0, "neighbours_ang": "2 B at 1.753, 1 B at 1.826", "bader_charge_e": -0.79}, {"element": "Ti", "depth_ang": 2.31, "moved_outwards_ang": -0.03, "moved_sideways_ang": 0.01, "neighbours_ang": "1 B at 2.315, 1 B at 2.346, 5 B at 2.367, 2 B at 2.381, 1 B at 2.392, 2 B at 2.478", "bader_charge_e": 1.51}], "structure": {"cell_ang": [[3.025, 0.0, 0.0], [1.512, 4.153, 0.0], [0.0, 0.0, 27.4]], "atoms_ang": ["B -1.512 -0.794 6.335", "Ti 1.512 1.683 6.622", "B 0.000 -0.166 6.806", "B 0.000 0.955 8.247", "Ti 3.025 3.313 8.649", "B 1.512 1.510 8.940", "B 1.512 2.603 10.320", "Ti 4.537 4.960 10.651", "B 3.025 3.158 10.990", "B 3.025 4.256 12.348", "Ti 6.049 6.608 12.687", "B 4.537 4.807 13.026", "B 4.537 5.908 14.381", "Ti 7.561 8.260 14.719", "B 6.049 6.459 15.058", "B 6.049 7.558 16.416", "Ti 9.074 9.909 16.756", "B 7.561 8.112 17.086", "B 7.561 9.206 18.467", "Ti 10.586 11.555 18.757", "B 9.074 9.760 19.159", "B 9.074 10.881 20.601", "Ti 12.098 13.186 20.784", "B 10.586 11.509 21.072"]}}, "run_times": ["r²SCAN relaxation of the crystal, in VASP (3 atoms): 252 s on 16 vCPUs (Intel Xeon).", "a search of cuts and their faces on the learned potential PET-MAD (24 atoms): 114 s on 16 vCPUs (AMD EPYC).", "r²SCAN relaxation of a slab, in VASP (24 atoms): 985 s on 32 vCPUs (AMD EPYC).", "r²SCAN trial of moments, in VASP (24 atoms): 495 s on 32 vCPUs (AMD EPYC).", "r²SCAN relaxation of a slab, from a shake, in VASP (24 atoms): 996 s on 32 vCPUs (Intel Xeon).", "r²SCAN single point of the closed cell, in VASP (24 atoms): 477 s on 32 vCPUs (AMD EPYC).", "r²SCAN single point of a slab, in VASP, 2 runs (24 atoms): 350 to 1,164 s each on 32 vCPUs (AMD EPYC, Intel Xeon).", "r²SCAN single point of a partly opened cut, in VASP, 11 runs (24 atoms): 288 to 517 s each on 32 vCPUs (AMD EPYC, Intel Xeon).", "PBEsol relaxation of the crystal, in VASP (3 atoms): 46 s on 16 vCPUs (AMD EPYC).", "PBEsol single point of the closed cell, in VASP (24 atoms): 298 s on 32 vCPUs (AMD EPYC).", "PBEsol single point of a slab, in VASP, 2 runs (24 atoms): 197 to 254 s each on 32 vCPUs (AMD EPYC, Intel Xeon).", "PBEsol single point of a partly opened cut, in VASP (24 atoms): 318 s on 32 vCPUs (AMD EPYC).", "RPBE relaxation of the crystal, in VASP (3 atoms): 54 s on 16 vCPUs (AMD EPYC).", "RPBE single point of the closed cell, in VASP (24 atoms): 439 s on 32 vCPUs (Intel Xeon).", "RPBE single point of a slab, in VASP, 2 runs (24 atoms): 236 to 264 s each on 32 vCPUs (AMD EPYC, Intel Xeon).", "RPBE single point of a partly opened cut, in VASP (24 atoms): 333 s on 32 vCPUs (AMD EPYC).", "r²SCAN+rVV10 single point of the closed cell, in VASP (24 atoms): 419 s on 32 vCPUs (AMD EPYC).", "r²SCAN+rVV10 single point of a slab, in VASP, 2 runs (24 atoms): 355 to 419 s each on 32 vCPUs (AMD EPYC).", "r²SCAN+rVV10 single point of a partly opened cut, in VASP (24 atoms): 345 s on 32 vCPUs (Intel Xeon).", "a search of faces in a wider cell on the learned potential PET-MAD, 2 runs (48 atoms): 415 to 421 s each on 16 vCPUs (AMD EPYC).", "r²SCAN phonons and stiffness of the unstrained crystal, in VASP (24 atoms): 1,337 s on 32 vCPUs (AMD EPYC)."]}